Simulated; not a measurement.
{"formula": "K2UF6", "space_group": "P-62m", "property": "piezoelectric response", "method": {"name": "r²SCAN+U (U = 1 eV on uranium), from the Berry phases and stresses of strained cells, the Born charges and the vibrations at Γ, at 0 K, with those charges from Berry phases, and with the electronic permittivity in HSE06, in its magnetic order", "program": "dft", "known_error": "In our tests of r²SCAN on three crystals like wurtzite, d₃₃ was 2 to 20% from the measured one, and a soft crystal's coefficients, or those whose electrons' and atoms' parts largely cancel, can be much further off; none of those tests was on a magnet."}, "notes": ["Perturbation theory here doesn't take r²SCAN with spin, so the electronic permittivity, on which k² and g rest in part, is HSE06's. In our tests HSE06's electronic permittivity was 5% below the measured one in MnO, and 7 to 25% below PBEsol+U's in four oxides.", "The coefficients are the independent ones of one domain, in Voigt's notation, with x along a and y in the plane of a and b. e is for a held strain, and d for a free crystal. Both change sign in the inverted crystal.", "The values leave out spin–orbit coupling.", "The remaining notes are on the crystal's structure and ground state.", "The ground state's moments on uranium are the spins alone, without the orbital moments that spin–orbit coupling brings. The real moments on uranium, and their order, may be quite different, or they may vanish.", "In our tests on UO₂, CeO₂ and CeF₃, the gap in r²SCAN+U was about 1 to 3 eV too narrow (against the measured gaps in Chen and Kaltsoyannis, J. Phys. Chem. C 126, 11426, 2022; Lukens et al., Chemical Science, 2023; and Itoh et al., Journal of Luminescence, 2009).", "With spin–orbit coupling a gap in r²SCAN+U is usually too narrow, so it needn't be nearer the real one than the gap without.", "r²SCAN+U can choose the wrong magnetic order, or give one to a crystal that really has none."], "values": {"largest_longitudinal_e_C_per_m2": 0.26, "largest_longitudinal_d_pC_per_N": 6.5, "largest_shear_d_pC_per_N": 13.0, "size_of_hydrostatic_d_pC_per_N": null, "largest_longitudinal_g_mV_m_per_N": 120, "largest_thickness_coupling_k2_percent": 1.7, "largest_shear_thickness_coupling_k2_percent": 6.3, "largest_clamped_film_e31f_C_per_m2": 0.39, "largest_harvesting_figure_GPa": 2.9, "e_C_per_m2": {"e11": 0.26}, "d_pC_per_N": {"d11": 6.5}, "elastic_constants_GPa": {"C11": 79.2, "C12": 39.2, "C13": 26.1, "C33": 138, "C44": 18.8}}, "structure": {"cell": {"a": 6.548, "c": 3.713}, "sites": [["K", "2c", "1/3", "2/3", 0], ["U", "1b", 0, 0, 0.5], ["F", "3f", 0.2272, 0, 0], ["F", "3g", 0.6536, 0, 0.5]], "relaxed_in": "r²SCAN+U (U = 1 eV on uranium)", "starting_structure": "a measured one from the Crystallography Open Database"}, "ground_state": {"method": "r²SCAN+U", "program": "dft", "energy_above_hull_meV_per_atom": 0, "magnetic_order": "antiferromagnetic"}, "notes_on_the_results": {"notes": ["The longitudinal e is largest in size along a, at +0.26 C/m². Of that, +0.17 comes from the electrons with the atoms held, and +0.09 from the atoms' shifts, to which the vibration at 162 cm⁻¹ (81% K and 14% U, by kinetic energy) gives +0.22.", "A plate's most nearly longitudinal thickness vibration has a coupling k² of up to 1.7%, with the plate's normal along a. Along it, the static permittivity with the cell held is 5.7, and the stiffness against stretching is 79 GPa. A shear thickness vibration's k² is up to 6.3%, with the normal along the lattice's [1 −1 0]. Its motion is along (x, y, z) = (0.50, 0.87, 0.00), with an e of 0.26 C/m² in size and a stiffness at zero field of 20.0 GPa. The static permittivity along that normal is 5.7.", "In a film that its substrate holds in the plane, the transverse coefficient e₃₁,f, which is the charge on its faces for a stretch in the plane, is up to 0.39 C/m² in size, with the film's normal along a. With that normal, e₃₁,f is −0.39 C/m² for a stretch along (x, y, z) = (0.00, 1.00, 0.00), against −0.09 for one across that. Of the −0.39, −0.25 comes from the electrons with the atoms held, and −0.14 from the atoms' shifts, to which the vibration at 162 cm⁻¹ (81% K and 14% U, by kinetic energy) gives −0.33. The harvesting figure e₃₁,f²/ε is up to 2.9 GPa, with the normal along a, where the film's relative permittivity is 5.8.", "In size, the largest longitudinal d is 6.5 pC/N, along a. The largest voltage coefficient g of a plate with electrodes on its faces, which is d over the free crystal's permittivity, both along its normal, is 120 mV m/N, along a. The largest shear coefficient of any cut is 13.0 pC/N in size, with the field along the lattice's [1 −1 0], and the shear in a plane that contains the field. The crystal isn't polar, so an equal pressure on all sides gives no polarisation.", "For comparison, the crystal was relaxed again and calculated wholly in PBEsol, with a U of 4 eV on uranium. Its volume there is 0.1% smaller. Its gap on the k-mesh is then 3.60 eV. That gives a largest longitudinal e of 0.30 C/m² and d of 8.0 pC/N. That relaxation, and any run in PBEsol with phonons or Berry phases, count in this record's times, but not in its values."]}, "run_times": {"this_property": ["r²SCAN+U finite-difference Γ-point phonons with their ground state (18 atoms, 4×4×4 k-mesh, spin-polarised): 16 min on 16 vCPUs (Intel Xeon).", "r²SCAN+U single point with Berry-phase polarisation, 5 runs (18 atoms, spin-polarised): from 1.8 min (100 k-points) to 4.0 min (5×5×5 k-mesh) on 4 vCPUs (Intel Xeon), summing to 15 min.", "r²SCAN+U single point with Berry-phase polarisation, 12 runs (18 atoms, spin-polarised): from 56 s to 2.7 min (both of those: 100 k-points) on 16 vCPUs, summing to 22 min.", "HSE06 single point (18 atoms, 3×3×3 k-mesh, spin-polarised): 1.8 min on 16 vCPUs (Intel Xeon).", "HSE06 DFPT permittivity and Born charges with their ground state (18 atoms, 3×3×3 k-mesh, spin-polarised): 6.8 min on 32 vCPUs (Intel Xeon).", "PBEsol+U single point, 5 runs (18 atoms, spin-polarised): from 7 s (3×3×3 k-mesh, light settings) to 22 s (180 k-points) on 4 vCPUs (AMD EPYC), summing to 63 s.", "PBEsol+U search for the lowest filling of the orbitals, 2 runs (18 atoms, 18 k-points, spin-polarised, light settings): 7 to 28 s each on 4 vCPUs (AMD EPYC).", "PBEsol+U relaxation (18 atoms, 48 k-points, spin-polarised, 5 steps): 45 s on 4 vCPUs (AMD EPYC).", "PBEsol+U single point with band energies, 2 runs (18 atoms, 180 k-points, spin-polarised): 16 s (bands at 29 k-points) and 22 s (bands at 53 k-points) on 16 vCPUs (AMD EPYC).", "PBEsol+U DFPT Γ-point phonons, permittivity and Born charges with their ground state (18 atoms, 48 k-points, spin-polarised): 17 min on 16 vCPUs (Intel Xeon).", "PBEsol+U single point with Berry-phase polarisation, 5 runs (18 atoms, 4×4×4 k-mesh, spin-polarised): 1.7 to 4.3 min each on 4 vCPUs (Intel Xeon), summing to 13 min.", "Together these used 21 vCPU-hours."]}}